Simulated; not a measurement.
{"formula": "Rb2HfSeS2", "space_group": "Cmcm", "property": "electric field gradients and quadrupole couplings", "method": {"name": "r²SCAN+rVV10", "program": "dft", "known_error": "In our tests on 74 crystals, 83 quadrupole couplings of various elements lay typically 10% from the measured ones, and within 25% four times in five, though small ones can be far off."}, "notes": ["The gradients are for atoms at rest. Vzz is the tensor's principal value of largest size. A coupling is the size of eQVzz/h, for the isotope's tabulated quadrupole moment Q (Stone, IAEA, INDC(NDS)-0833, 2021).", "Spin–orbit coupling is left out, which can move the gradients at and beside Hf. In our tests it moved some heavy elements' by next to nothing, and Bi's in Bi₂Se₃ by over half.", "The remaining notes are on the crystal's structure and ground state.", "The gap in r²SCAN+rVV10 is typically 20 to 30% too narrow, by our tests."], "caution": "Some of these results are doubtful; see the notes after them.", "values": {"sites": {"Rb": {"Vzz_1e21_V_per_m2": 3.19, "asymmetry": 0.97, "isotope": "87Rb", "quadrupole_coupling_size_MHz": 10.3, "highest_NQR_line_MHz": 5.91}, "Hf": {"Vzz_1e21_V_per_m2": 14.1, "asymmetry": 0.43, "isotope": "177Hf", "quadrupole_coupling_size_MHz": 1152, "highest_NQR_line_MHz": 242}, "Se": {"Vzz_1e21_V_per_m2": -3.0, "asymmetry": 0.04}, "S": {"Vzz_1e21_V_per_m2": 0.22, "asymmetry": 0.51, "isotope": "33S", "quadrupole_coupling_size_MHz": 0.372, "highest_NQR_line_MHz": 0.194}}}, "structure": {"cell": {"a": 12.067, "b": 9.064, "c": 6.763}, "sites": [["Rb", "8g", 0.1593, 0.1705, 0.25], ["Hf", "4c", 0, 0.5795, 0.25], ["Se", "4c", 0, 0.8516, 0.25], ["S", "8e", 0.3595, 0, 0]], "relaxed_in": "r²SCAN+rVV10", "starting_structure": "a guess, made by putting other elements into another crystal's structure, and relaxing or resizing it with learned potentials"}, "ground_state": {"method": "r²SCAN+rVV10", "program": "dft", "energy_above_hull_meV_per_atom": 0, "magnetic_order": "none"}, "notes_on_the_results": {"notes": ["Where the asymmetry is near 1, Vzz's sign and axis say little.", "The remaining notes are on the crystal's structure and ground state.", "The crystal's relaxation began in space group C2/c with 12 atoms in the primitive cell, and ended within 0.03 Å of the higher symmetry of space group Cmcm."]}, "run_times": {"this_property": ["r²SCAN+rVV10 single point with electric field gradients (12 atoms, 96 k-points): 41 s on 4 vCPUs (Intel Xeon)."]}}